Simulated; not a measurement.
{"formula": "Nd6N3S4Cl", "space_group": "Pnma", "property": "refractive index and optical absorption", "method": {"name": "r²SCAN by independent particles, moved to HSE06's gap, without excitons, local fields, phonons or spin–orbit coupling", "program": "our DFT code", "known_error": "We have no test with 4f electrons held in the core, and in our tests on 54 other crystals with direct gaps over 1.2 eV, it missed the refractive index measured below the gap by 3% on average."}, "notes": ["The 4f electrons of Nd are held in the core, so every transition from or to them is missing, and the real crystal can absorb light below these onsets.", "The onsets share the error of HSE06's gap. In our tests on six semiconductors with 4f electrons in the core, HSE06's gap was narrower than the measured one, mostly an edge of absorption, by 0.35 eV on average and by up to 0.6.", "The remaining notes are on the crystal's structure and ground state.", "Nd is calculated as trivalent, with its 4f electrons held in the core, so their moment and levels are left out. Its PAW file is pslibrary's, regenerated with an added f projector that was set by agreement with VASP.", "The gap in r²SCAN is typically 20 to 30% too narrow, by our tests."], "caution": "Some of these results are doubtful; see the notes after them.", "values": {"refractive_index_at_long_wavelengths": 2.5, "electronic_permittivity": 6.25, "refractive_index_at_589_nm": 2.74, "refractive_index_at_589_nm_by_polarisation": {"along a": 2.7, "along b": 2.78, "along c": 2.74}, "birefringence_at_long_wavelengths": 0.08, "birefringence_at_589_nm": 0.08, "abbe_number": null, "onset_of_direct_absorption_at_1_per_μm_eV": 2.03, "onset_above_band_gap_eV": 0.07, "onset_of_direct_absorption_at_10_per_μm_eV": 3.36, "direct_absorption_at_589_nm_per_μm": 1.2, "efficiency_of_an_ideal_solar_cell_0.5_μm_thick_by_direct_absorption_percent": 20.2}, "structure": {"cell": {"a": 11.751, "b": 4.02, "c": 26.696}, "sites": [["Nd", "4c", 0.0548, 0.25, 0.1912], ["Nd", "4c", 0.0567, 0.25, 0.9259], ["Nd", "4c", 0.0885, 0.25, 0.4597], ["Nd", "4c", 0.1166, 0.25, 0.7054], ["Nd", "4c", 0.2658, 0.25, 0.0655], ["Nd", "4c", 0.2653, 0.25, 0.3311], ["N", "4c", 0.3876, 0.25, 0.2602], ["N", "4c", 0.402, 0.25, 0.0097], ["N", "4c", 0.4395, 0.25, 0.3759], ["S", "4c", 0.2851, 0.25, 0.8968], ["S", "4c", 0.3175, 0.25, 0.6413], ["S", "4c", 0.3545, 0.25, 0.5071], ["S", "4c", 0.4565, 0.25, 0.1348], ["Cl", "4c", 0.368, 0.25, 0.7678]], "relaxed_in": "r²SCAN", "starting_structure": "a calculated one from the Materials Project"}, "ground_state": {"method": "r²SCAN", "program": "our DFT code", "energy_above_hull_meV_per_atom": 59, "magnetic_order_without_4f_moments": "none"}, "notes_on_the_results": {"notes": ["Every transition is moved up by 0.53 eV, which makes the least direct gap 1.98 eV, as in HSE06. That is also its band gap, to within 0.02 eV.", "The transition across r²SCAN's least direct gap, at Γ, is forbidden or nearly so: its Kane energy 2|p|²/m is under 0.01 eV. The first transition at that point whose mean Kane energy is 1 eV or more lies 1.50 eV higher.", "Some polarisation reaches 1 per μm at 2.01 eV, and at 2.15 eV all of them do, a spread of 0.14 eV. By axis, it is first reached at 2.03 eV along a, 2.15 eV along b and 2.01 eV along c. In between, the strongest absorption falls back to 1.5 per μm, at 2.11 eV.", "Up to 9 eV, the mean ε₂, smoothed by 0.1 eV, has peaks of 0.78 at 2.3 eV and 8.5 at 6.6 eV.", "Light of 589 nm lies above the direct gap, so the index there is the real part of a complex one, which we haven't tested and which can change fast with the wavelength. The mean index rises by 0.0787 from 656 to 486 nm, for an Abbe number of 22.2, which doesn't count, since the crystal absorbs at or near those wavelengths.", "Sunlight (AM1.5G) offers 15.3 mA/cm² above the band gap of 1.97 eV, of which a film 500 nm thick on a mirror, with no reflection at its front, absorbs 13.2. With only the radiative loss of a perfect absorber with that gap, a film's efficiency would be 20.2%."]}, "run_times": {"this_property": ["Our DFT code, HSE06 single point with band energies (56 atoms, 6 k-points, bands at 6 k-points): 12 min on 32 vCPUs (Intel Xeon).", "Our DFT code, r²SCAN single point with independent-particle optics (56 atoms, 16 k-points, 8-point k-mesh for the optics, 578 bands, k·p interpolation between the k-points): 72 s on 16 vCPUs (AMD EPYC).", "Our DFT code, r²SCAN single point with independent-particle optics (56 atoms, 16 k-points, 1 k-point for the optics, 200 empty bands): 92 s on 16 vCPUs (Intel Xeon).", "Together these used 7.1 vCPU-hours."]}}